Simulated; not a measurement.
{"material": "amorphous SiO₂/largely crystalline HfO₂ with an oxide layer of 50% Mo and 50% Yb", "family": "dipole layers between amorphous silica and largely crystalline hafnia", "design": {"dopant": "Yb", "codopant": "Mo", "share": 50}, "added_cations_1e14_per_cm2": {"Mo": 3.63, "Yb": 3.63}, "method": "Learned potentials made this structure. NEP89 quenched the two films, and PET-MAD relaxed them, and then, with every mass set to 25 u, melted the middle of the stack at 5000 K, held it at 3200 K for 4.5 ps, cooled it to 1400 K in 9 ps and then to 100 K, and relaxed it. r²SCAN in VASP at 420 eV (PAW, Γ point, dipole correction) then relaxed it for up to 12 steps, towards 0.12 eV/Å. Atoms tagged 0 stayed where the potentials put them, and those tagged 2 moved as one body. A threshold shift is the vacuum step of a blank, which is the same stack with a layer of HfO₂, less this stack's. The learned potential is poor for open 4f shells, so it melted Lu in place of Yb, and only the DFT relaxation tells the two apart. There Yb is trivalent, with its 4f electrons held in the core, so their levels are left out of the gap. Our DFT code has no PAW file of Eu, Gd or Yb with 4f in the core, so VASP calculated these cells. The undoped ones are our DFT code's.", "check_against_measurements": "This method missed its check: for six elements, differences between mean shifts were 0.32 V off, where 0.25 was allowed and predicting no change gives 0.44. That supports a large change's direction, and not its size. The other quantities are unchecked. No measured shift was compared for Mo. No measured shift was compared for Yb.", "limits": "There is no silicon channel, gate metal or fixed charge, and the layer was put at the interface by hand. The potentials have no explicit long-range electrostatics. PET-MAD's energies favour large dipoles more than r²SCAN's do, so it probably exaggerates differences between layers. The slab's free faces can set its gap. The melt's height is fixed by an assumed volume for each oxide, which the added thickness mostly repeats.", "note": "This is one small glass. Its step scatters from glass to glass by 0.6 to 1.2 V, depending on the layer, so only the mean of many is a prediction. A state's shares are of its weight inside VASP's PAW spheres, and another division would give other shares.", "zero_of_the_shifts": "The blank only adds HfO₂ to HfO₂, which should shift nothing, yet its vacuum step lies 0.26 ± 0.05 V from that of the stack with no layer, for an unknown cause. So the zero of these shifts is unsure by about that much, and those from the blank were mostly more negative than the measured ones. This layer's mean shift is negative from the blank and positive from the stack with no layer, so the calculation doesn't show which way it moves a threshold.", "threshold_shift_of_all_cells_V": {"mean": -0.118, "standard_error": 0.078, "cells": 128, "mean_from_the_stack_with_no_layer": 0.147}, "r2SCAN": {"vacuum_step_hafnia_less_silica_eV": -1.451, "slab_gap_eV": 1.972, "highest_filled_state_shares": {"Si": 0.01, "O": 0.95, "Hf": 0.0, "Yb": 0.03, "Mo": 0.0}, "lowest_empty_state_shares": {"Si": 0.0, "O": 0.24, "Hf": 0.04, "Yb": 0.05, "Mo": 0.68}, "threshold_shift_V": 0.184, "largest_force_left_eV_per_angstrom": 0.264, "dopants": {"Mo": {"effective_coordination_number": 4.1, "oxygen_bond_angstrom": 1.79, "share_of_its_oxygens_on_Si": 0.17, "share_of_its_oxygens_on_Hf": 0.5}, "Yb": {"effective_coordination_number": 5.18, "oxygen_bond_angstrom": 2.175, "share_of_its_oxygens_on_Si": 0.37, "share_of_its_oxygens_on_Hf": 0.47}}, "Si_O_Si_bridges": 42, "oxygens_on_one_Si": 11, "O_O_bonds": 0}, "structure_from_the_learned_potentials": {"cell_angstrom": [10.5, 10.5, 30.0], "elements": "Si O Si O O O O O O Si O O Si O O O Si O O O Si O O O Si O O O O O Si O Si Si Si Si Si Si O O O O O Si Si O O O Si O O Si O Si Si O O Si O Si O O O O Si O O O O O Si O O O O Hf O O O O Hf O O Hf O Hf Hf O O O O O Hf O Hf O Hf O Hf Hf Hf O Hf O Hf O Hf O Hf O O Hf O O Hf O Hf O O O O O O Hf Hf Hf Hf O O O O Hf O O O O O O O O O Hf O O O O O O Yb Yb O O O Mo Mo O O O O O Yb Mo Mo O O O O O Yb O", "tags": "11010110011110111000000011111010111100011100100100101001100110111001000112222112122212121111211211121212221122211211221112111221122222221111221211111111111111111111111111", "positions_angstrom": [[8.784, 1.42, 16.154], [9.435, 3.981, 10.181], [9.562, 9.841, 6.528], [0.172, 8.349, 11.835], [8.583, 8.67, 5.92], [7.715, 2.428, 16.907], [3.285, 3.0, 11.493], [3.155, 3.699, 8.083], [9.185, 4.072, 5.823], [2.856, 4.612, 11.338], [3.296, 0.847, 9.628], [9.463, 10.394, 10.764], [8.204, 7.472, 9.423], [2.905, 9.26, 7.816], [3.586, 8.84, 10.326], [5.384, 1.948, 10.75], [2.743, 9.8, 9.334], [1.441, 1.63, 7.519], [7.373, 2.01, 6.003], [2.531, 6.176, 7.533], [7.741, 3.559, 6.454], [5.068, 5.57, 7.813], [2.299, 7.861, 5.593], [6.284, 1.317, 8.274], [3.752, 1.518, 11.04], [1.196, 2.758, 9.751], [9.704, 8.066, 9.411], [3.023, 8.199, 12.863], [7.302, 7.945, 17.276], [8.574, 0.166, 7.545], [6.679, 2.981, 11.433], [7.752, 3.458, 8.11], [3.934, 9.112, 11.891], [6.557, 1.024, 9.844], [2.836, 6.681, 13.512], [8.09, 4.377, 9.426], [7.122, 0.737, 7.018], [2.515, 6.272, 5.916], [0.587, 4.054, 7.539], [10.376, 2.475, 12.114], [6.805, 4.251, 10.462], [3.468, 5.321, 9.989], [2.121, 0.061, 5.615], [1.067, 1.28, 5.95], [6.856, 9.115, 11.567], [4.037, 5.784, 5.439], [10.129, 0.573, 5.616], [1.222, 9.698, 9.764], [3.575, 5.255, 8.367], [0.416, 9.106, 7.04], [3.346, 6.618, 15.024], [7.108, 8.424, 6.619], [6.716, 3.237, 12.975], [5.492, 5.781, 6.252], [1.964, 9.177, 6.49], [7.561, 7.81, 10.873], [6.422, 10.002, 10.211], [1.657, 3.068, 8.255], [7.347, 8.009, 8.179], [0.261, 3.423, 10.925], [8.226, 5.91, 9.055], [6.373, 9.893, 6.46], [3.736, 0.274, 12.104], [1.245, 4.671, 11.359], [10.36, 9.159, 10.427], [0.985, 2.749, 5.241], [1.237, 5.369, 5.367], [7.678, 1.846, 10.737], [6.233, 7.219, 5.986], [6.572, 4.59, 5.926], [0.334, 4.105, 5.938], [5.426, 8.613, 12.144], [4.095, 8.17, 17.506], [2.316, 8.142, 22.939], [0.554, 3.208, 24.754], [4.065, 7.028, 23.225], [5.811, 5.622, 22.74], [0.583, 1.53, 21.037], [4.02, 1.586, 21.167], [7.57, 0.402, 24.691], [5.537, 0.333, 20.633], [4.061, 3.212, 24.752], [0.56, 0.4, 24.696], [4.059, 1.777, 23.227], [0.712, 4.351, 20.204], [0.565, 7.025, 23.232], [9.318, 5.261, 20.628], [7.557, 3.211, 24.75], [5.743, 6.629, 19.196], [2.353, 7.115, 19.32], [6.04, 4.179, 18.599], [5.85, 4.818, 15.815], [9.308, 4.361, 24.327], [7.703, 6.678, 21.053], [4.272, 8.147, 19.547], [2.304, 0.365, 22.742], [9.502, 0.222, 20.662], [2.858, 0.484, 16.087], [7.482, 2.581, 19.164], [2.307, 4.36, 24.327], [0.431, 8.018, 19.252], [5.809, 2.893, 22.932], [2.537, 7.368, 16.722], [4.058, 5.652, 24.693], [0.555, 1.775, 23.225], [4.072, 8.46, 24.754], [7.522, 7.721, 19.293], [0.411, 6.747, 21.069], [5.81, 4.362, 24.321], [7.565, 8.461, 24.752], [5.816, 8.145, 22.93], [3.906, 0.971, 17.579], [0.83, 9.56, 20.49], [9.308, 5.621, 22.746], [5.655, 5.207, 20.616], [5.586, 10.452, 16.724], [9.318, 9.613, 24.323], [9.319, 8.143, 22.938], [4.206, 2.903, 16.906], [0.598, 6.528, 17.271], [9.191, 1.453, 19.15], [0.57, 8.458, 24.759], [9.303, 6.495, 18.929], [2.492, 0.321, 20.596], [2.344, 5.54, 20.652], [7.561, 1.777, 23.221], [5.818, 9.61, 24.322], [3.466, 5.496, 17.47], [6.229, 9.1, 19.843], [5.813, 0.368, 22.74], [7.556, 5.654, 24.699], [7.565, 7.028, 23.226], [4.062, 0.402, 24.695], [2.306, 2.889, 22.942], [9.314, 0.368, 22.735], [2.302, 5.617, 22.744], [9.054, 9.044, 19.582], [5.818, 1.517, 18.982], [4.13, 6.72, 21.156], [1.326, 8.292, 15.266], [0.559, 5.65, 24.704], [2.317, 9.611, 24.327], [7.512, 1.224, 21.006], [9.308, 2.895, 22.933], [2.302, 1.508, 18.83], [7.57, 9.997, 12.656], [3.896, 4.352, 20.311], [8.718, 1.983, 14.625], [7.508, 3.688, 14.91], [0.513, 2.562, 18.89], [7.512, 4.064, 20.675], [8.9, 5.082, 15.941], [9.223, 7.555, 14.201], [4.876, 4.481, 17.235], [6.772, 9.276, 16.178], [0.683, 3.94, 17.126], [3.941, 9.4, 21.22], [1.244, 8.972, 17.726], [10.263, 1.383, 16.775], [6.234, 8.571, 14.767], [9.269, 0.77, 12.661], [9.954, 5.141, 17.344], [0.217, 8.133, 13.688], [3.899, 10.175, 19.095], [9.124, 4.074, 18.707], [3.444, 5.481, 12.577], [0.081, 10.028, 13.942], [8.304, 10.328, 16.018], [0.977, 10.282, 16.014], [1.204, 6.525, 13.49]]}, "structure_after_r2SCAN": {"cell_angstrom": [10.5, 10.5, 30.0], "elements": "Si O Si O O O O O O Si O O Si O O O Si O O O Si O O O Si O O O O O Si O Si Si Si Si Si Si O O O O O Si Si O O O Si O O Si O Si Si O O Si O Si O O O O Si O O O O O Si O O O O Hf O O O O Hf O O Hf O Hf Hf O O O O O Hf O Hf O Hf O Hf Hf Hf O Hf O Hf O Hf O Hf O O Hf O O Hf O Hf O O O O O O Hf Hf Hf Hf O O O O Hf O O O O O O O O O Hf O O O O O O Yb Yb O O O Mo Mo O O O O O Yb Mo Mo O O O O O Yb O", "tags": "11010110011110111000000011111010111100011100100100101001100110111001000112222112122212121111211211121212221122211211221112111221122222221111221211111111111111111111111111", "positions_angstrom": [[8.6, 1.292, 16.078], [9.419, 3.945, 10.202], [9.562, 9.841, 6.528], [0.217, 8.399, 11.748], [8.583, 8.67, 5.92], [7.498, 2.262, 16.832], [3.287, 3.004, 11.488], [3.155, 3.699, 8.083], [9.185, 4.072, 5.823], [2.844, 4.613, 11.331], [3.305, 0.856, 9.609], [9.385, 10.399, 10.718], [8.226, 7.468, 9.402], [2.905, 9.26, 7.816], [3.482, 8.839, 10.337], [5.365, 1.949, 10.717], [2.71, 9.827, 9.318], [1.441, 1.63, 7.519], [7.373, 2.01, 6.003], [2.531, 6.176, 7.533], [7.741, 3.559, 6.454], [5.068, 5.57, 7.813], [2.299, 7.861, 5.593], [6.284, 1.317, 8.274], [3.74, 1.52, 11.028], [1.195, 2.752, 9.75], [9.709, 8.095, 9.362], [3.01, 8.208, 12.895], [7.116, 7.801, 17.198], [8.574, 0.166, 7.545], [6.625, 3.001, 11.38], [7.752, 3.458, 8.11], [3.899, 9.103, 11.882], [6.55, 1.009, 9.839], [2.783, 6.675, 13.48], [8.107, 4.381, 9.414], [7.122, 0.737, 7.018], [2.515, 6.272, 5.916], [0.587, 4.054, 7.539], [10.397, 2.433, 12.118], [6.795, 4.266, 10.417], [3.455, 5.326, 9.985], [2.121, 0.061, 5.615], [1.067, 1.28, 5.95], [6.833, 9.079, 11.543], [4.037, 5.784, 5.439], [10.129, 0.573, 5.616], [1.171, 9.821, 9.694], [3.575, 5.255, 8.367], [0.416, 9.106, 7.04], [3.205, 6.548, 15.016], [7.108, 8.424, 6.619], [6.606, 3.249, 12.921], [5.492, 5.781, 6.252], [1.964, 9.177, 6.49], [7.571, 7.791, 10.852], [6.405, 9.992, 10.2], [1.657, 3.068, 8.255], [7.347, 8.009, 8.179], [0.258, 3.399, 10.929], [8.294, 5.908, 9.034], [6.373, 9.893, 6.46], [3.732, 0.273, 12.088], [1.232, 4.653, 11.357], [10.344, 9.212, 10.363], [0.985, 2.749, 5.241], [1.237, 5.369, 5.367], [7.649, 1.854, 10.743], [6.233, 7.219, 5.986], [6.572, 4.59, 5.926], [0.334, 4.105, 5.938], [5.39, 8.58, 12.075], [3.867, 8.0, 17.457], [2.066, 7.866, 22.799], [0.303, 2.932, 24.614], [3.815, 6.752, 23.086], [5.56, 5.345, 22.6], [0.342, 1.301, 20.904], [3.769, 1.337, 21.049], [7.319, 0.125, 24.551], [5.298, 0.11, 20.507], [3.811, 2.936, 24.613], [0.309, 0.123, 24.557], [3.809, 1.501, 23.088], [0.478, 4.145, 20.068], [0.315, 6.749, 23.093], [9.078, 5.028, 20.508], [7.307, 2.935, 24.61], [5.521, 6.415, 19.073], [2.121, 6.918, 19.228], [5.802, 3.962, 18.515], [5.664, 4.7, 15.765], [9.057, 4.085, 24.188], [7.446, 6.434, 20.937], [4.054, 7.934, 19.462], [2.053, 0.088, 22.603], [9.267, 0.002, 20.538], [2.727, 0.302, 16.006], [7.254, 2.37, 19.057], [2.057, 4.084, 24.188], [0.194, 7.809, 19.165], [5.559, 2.616, 22.793], [2.315, 7.206, 16.684], [3.807, 5.376, 24.554], [0.305, 1.498, 23.086], [3.821, 8.184, 24.614], [7.287, 7.509, 19.2], [0.17, 6.516, 20.952], [5.56, 4.086, 24.182], [7.314, 8.185, 24.612], [5.565, 7.868, 22.791], [3.737, 0.802, 17.509], [0.582, 9.348, 20.387], [9.058, 5.345, 22.607], [5.423, 4.989, 20.491], [5.406, 10.258, 16.644], [9.068, 9.337, 24.184], [9.068, 7.866, 22.799], [4.024, 2.722, 16.781], [0.376, 6.392, 17.241], [8.944, 1.233, 19.036], [0.32, 8.181, 24.62], [9.05, 6.284, 18.839], [2.249, 0.087, 20.463], [2.108, 5.312, 20.519], [7.31, 1.501, 23.082], [5.568, 9.334, 24.183], [3.225, 5.309, 17.398], [5.997, 8.862, 19.786], [5.562, 0.092, 22.6], [7.306, 5.377, 24.56], [7.315, 6.752, 23.087], [3.812, 0.125, 24.556], [2.056, 2.613, 22.802], [9.063, 0.091, 22.596], [2.051, 5.34, 22.604], [8.811, 8.819, 19.501], [5.588, 1.321, 18.876], [3.898, 6.476, 21.033], [1.148, 8.184, 15.232], [0.309, 5.374, 24.565], [2.066, 9.334, 24.188], [7.271, 1.0, 20.891], [9.057, 2.619, 22.794], [2.072, 1.276, 18.694], [7.535, 9.959, 12.648], [3.66, 4.137, 20.182], [8.539, 1.881, 14.56], [7.338, 3.599, 14.875], [0.274, 2.33, 18.739], [7.285, 3.844, 20.557], [8.747, 4.928, 15.831], [9.122, 7.497, 13.991], [4.653, 4.313, 17.147], [6.625, 9.129, 16.08], [0.52, 3.8, 17.059], [3.672, 9.165, 21.101], [1.027, 8.816, 17.689], [10.084, 1.297, 16.706], [6.109, 8.408, 14.661], [9.221, 0.754, 12.635], [9.756, 4.972, 17.277], [0.144, 8.093, 13.586], [3.726, 9.99, 19.014], [8.895, 3.868, 18.588], [3.43, 5.489, 12.563], [-0.006, 9.993, 13.907], [8.164, 10.193, 15.966], [0.819, 10.164, 15.991], [1.153, 6.509, 13.367]]}, "run_times": ["melt and quench of 2 cells with the learned potential PET-MAD, 64 runs (170 atoms): 2,215 to 4,688 s each on 4 vCPUs (AMD EPYC, Intel Xeon).", "r²SCAN relaxation in VASP, 128 runs (170 atoms): 1,305 to 7,396 s each on 16 vCPUs (AMD EPYC, Intel Xeon).", "HSE06 single point in VASP, 4 runs (170 atoms): 1,923 to 3,424 s each on 16 vCPUs (AMD EPYC, Intel Xeon)."]}